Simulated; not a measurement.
{"formula": "GaAs", "space_group": "F-43m", "property": "the optical frequencies, with the atoms that move in each", "method": {"name": "lattice dynamics at Γ, starting from the crystal as relaxed in PBE0", "program": "our DFT code", "run_in": "PBE0", "as_run": ["Our DFT code calculated the vibrations at Γ by perturbation theory in PBE0, for the relaxed crystal."], "in_general": "The harmonic frequencies at the zone centre of the primitive cell are calculated in the ground state's own method and magnetic order, for a metal or an insulator. They leave out the longitudinal shift, anharmonicity and the rest of the zone, so they can't show that a crystal is stable. Against 15 or more crystals' measurements, r²SCAN's and HSE06's highest frequency was typically 2 or 3% off, more if soft. Our DFT code gives the force constants, or VASP the forces on displaced atoms, from which our own scripts take them. The scripts impose the crystal's symmetry and the acoustic sum rule, and find the modes."}, "notes": ["Our DFT code calculated the vibrations at Γ by perturbation theory in PBE0, for the relaxed crystal."], "structure": {"cell": {"a": 5.676}, "sites": [["Ga", "4a", 0, 0, 0], ["As", "4c", 0.25, 0.25, 0.25]], "relaxed_in": "PBE0", "starting_structure": "a measured one from the Crystallography Open Database"}, "values": {"lowest_optical_vibration_at_Γ_in_cm⁻¹": 270, "highest_vibration_at_Γ_without_the_longitudinal_shift_in_cm⁻¹": 270}, "notes_on_the_results": {"notes": ["Optical vibrations at Γ in cm⁻¹: 270 (×3). Its kinetic energy is 52% Ga and 48% As. In a polar crystal these are the transverse frequencies.", "Each element's frequency in cm⁻¹, if one of its atoms moved in every primitive cell, all in step, with the other atoms held, as a root mean square over sites and directions: Ga 194 and As 187. The root mean square of all the frequencies at Γ, with the three acoustic ones as zero, is 191 cm⁻¹."]}, "run_times": {"this_calculation": ["Our DFT code, PBE0 DFPT Γ-point phonons with their ground state (2 atoms, 8×8×8 k-mesh): 2.2 min on 16 vCPUs (Intel Xeon)."]}}